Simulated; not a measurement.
{"formula": "CoO", "space_group": "R-3m", "property": "relaxed structure and ground state", "method": {"name": "LDA", "program": "dft", "in_general": "The crystal is relaxed with density functional theory in a plane-wave PAW code, using LDA, the local density approximation, with spin. DFT starts from a learned potential's guess (PET-MAD or PET-OMat) where that lies near the starting structure, and from the starting structure too where the guess goes far. A few collinear magnetic orders are tried wherever a moment survives, and the relaxation keeps the starting symmetry unless such an order lowers it. All this is at 0 K, for perfectly ordered crystals, without zero-point energy, spin–orbit coupling, a Hubbard U or long-range dispersion forces.", "caveats": ["The ground state's runs didn't search the filling of the open d or f shell, so a state of lower energy, perhaps with a gap, may have been missed.", "Its PAW files were made for PBE, and in tests two programs' LDA formation energies typically differed by 0.01 eV per atom, and by 0.02 in oxides."]}, "structure": {"cell": {"a": 2.694, "c": 7.978}, "sites": [["Co", "3a", 0, 0, 0], ["O", "3b", 0, 0, 0.5]], "relaxed_in": "LDA", "starting_structure": "a measured one from the Crystallography Open Database", "before_relaxation": {"space_group": "Fm-3m", "cell": {"a": 4.263}, "sites": [["Co", "4a", 0, 0, 0], ["O", "4b", 0.5, 0.5, 0.5]]}}, "values": {"volume_Å3_per_atom": 8.36, "density_g_per_cm3": 7.44, "formation_energy_eV_per_atom": -0.802, "band_gap_eV": 0.0, "magnetic_order": "antiferromagnetic", "net_spin_moment_μB_per_formula_unit": 0.0, "largest_atomic_spin_moment_μB": 2.15}, "measured": ["The calculation began from the structure of COD 1533087 (Sasaki et al., Proceedings of the Japan Academy Series B, 1979, doi:10.2183/pjab.55.43)."], "notes_on_the_results": {"notes": ["Relaxed CoO: space group R-3m, 2 atoms in the primitive cell, 8.36 Å³ per atom, 7.44 g/cm³", "The crystal began in space group Fm-3m with 2 atoms in the primitive cell, and lost some of that symmetry.", "Neighbours: Co has 6 O at 2.05 Å and 6 Co at 2.69 Å [CoO₆ octahedron, angles 82 to 98°]. O has 6 Co at 2.05 Å.", "Formation energy: −0.802 eV per atom, from ferromagnetic hcp Co (space group P6_3/mmc) and O₂ molecules.", "Magnetism: antiferromagnetic, with no net moment. Spins are parallel out to 2.69 Å, and opposed in all of the Co–Co pairs at 3.08 Å and in all at 4.09 Å. The spins form alternating (001) layers, 2.7 Å apart. In the usual cubic axes of the undistorted crystal, they are (111) layers. The pairs that O bridges at over 140° are Co–O–Co at 4.09 Å (180°), all opposed. The moments within atomic spheres, whose radii are about 0.4 of each atom's shortest bond and so grow with it, are Co ±2.15 μB.", "This is the lowest state found from 14 collinear starts. On the structure to which parallel spins first relaxed, rougher runs with fewer k-points give the states these energies in meV per Co, by the share of Co–Co pairs that are opposed: this order (half at 2.88 Å and all at 4.07 Å), −141; 1/3 at 2.88 Å and 1/3 at 4.07 Å, −1.4; parallel, 0; 2/3 at 2.88 Å and 1/3 at 4.07 Å, +36. With each relaxed and with the full k-points, this state lies 256 meV per Co below parallel spins. The list leaves out further states, from +65 up.", "Parallel spins gain 37 meV per Co on leaving the crystal's symmetry, under which the electrons share a degenerate level's orbitals equally. That comes from filling some of those orbitals rather than others, together with the distortion, and mostly from the filling if the atoms hardly move. The comparison of the orders allows for it.", "Band gap (LDA): none, so it is a metal. The density of states at the Fermi level, averaged over about 0.1 eV, is 0.74 per eV per atom."]}, "run_times": {"this_calculation": ["LDA single point, 19 runs: from 1 s (2 atoms, 8×8×8 k-mesh, spin-polarised) to 10 s (4 atoms, 512 k-points, spin-polarised, light settings) on 4 vCPUs (Intel Xeon), summing to 51 s.", "LDA relaxation, 6 runs (spin-polarised): from 11 s (4 atoms, 1,323 k-points, 2 steps) to 60 s (4 atoms, 1,323 k-points, 5 steps) on 4 vCPUs (Intel Xeon), summing to 2.6 min.", "LDA relaxation, 4 runs (4 atoms, spin-polarised): from 40 s (1,183 k-points, 15 steps) to 2.6 min (6,250 k-points, 6 steps) on 16 vCPUs (Intel Xeon), summing to 8.1 min.", "LDA single point with band energies (4 atoms, 6,250 k-points, bands at 610 k-points, spin-polarised): 34 s on 4 vCPUs (Intel Xeon).", "Together these used 2.4 vCPU-hours."]}}